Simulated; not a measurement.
{"formula": "FeSi", "space_group": "P2_13", "property": "sound speeds, the Debye temperature, and rough estimates of the thermal conductivity", "method": {"name": "Christoffel's equation for sound, starting from the crystal as relaxed in vdW-DF3-opt2", "program": "VASP 6.6.1", "run_in": "vdW-DF3-opt2", "by_quantity": ["Debye temperature, longitudinal speed of sound, transverse speed of sound: vdW-DF3-opt2, from the elastic constants"], "in_general": "The elastic constants, from strained cells in the ground state's own method, give the speeds and the Debye temperature. Cahill's model gives the conductivity of a glass, and Slack's formula a rough one for the crystal, with no scattering calculated and the anharmonicity guessed from Poisson's ratio. In our test on 51 measured crystals, with r²SCAN's elastic constants, Slack's was typically off by a factor of 2.6, either way. The ground state's own program gives the stresses. Our own scripts fit the elastic constants to them, and apply the published formulas."}, "values": {"longitudinal_sound_speed_of_a_polycrystal_in_km/s": 8.04, "shear_sound_speed_of_a_polycrystal_in_km/s": 4.74, "Debye_mean_of_the_sound_speeds_in_km/s": 5.25, "highest_sound_speed_in_any_direction_in_km/s": 8.22, "lowest_sound_speed_in_any_direction_in_km/s": 4.43, "acoustic_impedance_of_a_polycrystal_in_MRayl": 51.5, "Debye_temperature_from_the_elastic_constants_in_K": 705, "least_lattice_thermal_conductivity_at_300_K_by_Cahill's_model_in_W/(m_K)": 1.47, "lattice_thermal_conductivity_at_300_K_by_Slack's_formula_in_W/(m_K)": 43.4}, "structure": {"cell": {"a": 4.431}, "sites": [["Fe", "4a", 0.1142, 0.1142, 0.1142], ["Si", "4a", 0.4095, 0.4095, 0.4095]], "relaxed_in": "vdW-DF3-opt2", "starting_structure": "a calculated one from the Materials Project"}, "notes_on_the_results": {"notes": ["Sound, from the elastic constants by VASP's vdW-DF3-opt2: in a polycrystal 8.04 km/s lengthwise and 4.74 in shear, from a bulk modulus of 222 GPa, a shear modulus of 144 GPa and a density of 6.41 g/cm³. Its acoustic impedance is 51.5 MRayl.", "The three waves' speeds in km/s are 7.80, 4.96 and 4.96 along a. Over all directions they range from 4.43 to 8.22.", "Debye temperature: 705 K, from a mean speed of 5.25 km/s, which is over the single crystal's directions and weights the slowest waves most.", "Cahill's model gives 1.47 W/(m K) at 300 K for the conductivity that its lattice would have as a glass, which is roughly the least that it could have.", "Slack's formula gives 43 W/(m K) at 300 K, for 8 atoms in the primitive cell and a Grüneisen parameter of 1.42, which is only guessed from Poisson's ratio, 0.23. No scattering of phonons was calculated."]}, "run_times": {"this_calculation": ["The learned potential PET-OMat, finite-difference Hessian to precondition DFT's relaxation, 2 runs (8 atoms): 14 to 15 s each on 4 vCPUs (AMD EPYC).", "VASP, vdW-DF3-opt2 relaxation in a fixed cell for the elastic constants, 2 runs (8 atoms, 15×15×15 k-mesh, 3 steps): 27 to 28 min each on 16 vCPUs (AMD EPYC).", "Together these used 15 vCPU-hours."]}}